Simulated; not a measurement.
{"formula": "Mg4NiPt5", "space_group": "P4/mmm", "property": "magnetic moments under pressure", "method": {"name": "r²SCAN, from cells of slightly less and more volume with the shape and atoms relaxed, at 0 K", "program": "dft", "known_error": "In our tests of r²SCAN on three strongly magnetic metals, the net moment's fall with pressure was within 12% of the measured one in two of them, but three times too small in YFe₂, and in 29 crystals whose d ln m/d ln V was 1 or more, another meta-GGA found no magnetic order in half, and typically differed by a factor of two in the rest."}, "notes": ["The values leave out spin–orbit coupling.", "The remaining notes are on the crystal's structure and ground state.", "r²SCAN can give a metal moments that are too large, or that the real one lacks, and can choose the wrong order."], "caution": "Some of these results are doubtful; see the notes after them.", "structure": {"cell": {"a": 2.925, "c": 17.526}, "sites": [["Mg", "2g", 0, 0, 0.1933], ["Mg", "2g", 0, 0, 0.3979], ["Ni", "1a", 0, 0, 0], ["Pt", "1d", 0.5, 0.5, 0.5], ["Pt", "2h", 0.5, 0.5, 0.0897], ["Pt", "2h", 0.5, 0.5, 0.2962]], "relaxed_in": "r²SCAN", "starting_structure": "a calculated one from the Alexandria database"}, "values": {"log_moment_slope_with_log_volume": 0.8, "hydrostatic_bulk_modulus_GPa": 150}, "ground_state": {"method": "r²SCAN", "program": "dft", "energy_above_hull_meV_per_atom": 34, "magnetic_order": "ferromagnetic", "kind_of_order_is_decided_in_this_method": false}, "notes_on_the_results": {"notes": ["With 2% less and more volume (steps of 0.02 in ln V), and the shape and atoms relaxed, in the same magnetic order, the pressure changes by +3.13 and −2.85 GPa, which is a bulk modulus of 150 GPa. Each 1% of volume changes a by 0.32% and c by 0.36%.", "The integral of the spin density's size, which is 0.17 μB per atom, changes by −1.75% when squeezed and by +1.44% when stretched, so d ln m/d ln V is 0.80. The net moment changes by −0.013 and +0.012 μB per formula unit.", "Its elastic constants didn't settle whether the structure is mechanically stable, and these results are for it with its symmetry kept.", "The remaining notes are on the crystal's structure and ground state.", "The magnetic order is undecided, since the lowest states are too close to rank with confidence."]}, "run_times": {"this_property": ["r²SCAN relaxation in a fixed cell, 5 runs (10 atoms, 576 k-points, spin-polarised): from 22 s (4 steps) to 33 s (3 steps) on 16 vCPUs (AMD EPYC), summing to 2.4 min."]}}